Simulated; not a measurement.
{"formula": "BaMn2Bi2", "space_group": "I4/mmm", "property": "surface energy and band edges", "of": {"face": "(0 0 1)", "termination": "half a plane of Ba, with Bi at 1.93 Å beneath it as cut"}, "method": {"name": "r²SCAN+rVV10 on a slab, with HSE06 for the band edges that are marked so", "program": "dft", "known_error": "Magnets with a gap are untested, and on ten faces of other crystals ionisation energies were on average 0.8 eV too low in r²SCAN and 0.4 eV off in HSE06, and up to 1.7 and 1.1 too low."}, "notes": ["The slab was started in the crystal's magnetic order, and no other was tried at the face.", "The moments are sizes, for each element's outermost atoms, however deep those lie. Each is within a sphere whose radius is about 0.4 of its atom's shortest bond, so a change in that bond at the face changes the value by that alone.", "The cut leaves half of one plane on each side, and a face that ends in a whole plane can have very different values.", "The cut breaks 19.9 Ba–Bi (3.71 Å) bonds per nm², for the two new faces together.", "The slab's atoms weren't shaken in DFT, so any distortion that orders the orbitals at the face may have been missed. In our tests with a U on six faces whose ions have a choice of orbitals, shaking lowered two surface energies, by 12 and 23%.", "The slab is bare and stoichiometric. A learned potential (PET-OMat) chose its cut and starting positions, from which r²SCAN+rVV10 relaxed it, with its middle held. A reconstruction may have been missed.", "The remaining notes are on the crystal's structure and ground state.", "The ground state's two gaps alone don't show whether spin–orbit coupling has inverted the bands.", "Without spin–orbit coupling, the gap in r²SCAN+rVV10 of a compound of Pb, Bi or Po can be far wider than the real one, as it is in PbTe and Bi₂Te₃.", "With spin–orbit coupling a gap in r²SCAN+rVV10 is usually too narrow, unless the bands are inverted, so it needn't be nearer the real one than the gap without.", "r²SCAN+rVV10 can choose the wrong magnetic order, or give one to a crystal that really has none."], "caution": "Some of these results are doubtful; see the notes after them.", "structure": {"cell": {"a": 4.479, "c": 14.611}, "sites": [["Ba", "2a", 0, 0, 0], ["Mn", "4d", 0, 0.5, 0.25], ["Bi", "4e", 0, 0, 0.3679]], "relaxed_in": "r²SCAN+rVV10", "starting_structure": "a calculated one from the Materials Project", "slab": {"atoms": 30, "thickness_A": 21.9, "surface_cell": {"a": 6.33, "b": 6.33, "gamma": 90.0}}}, "values": {"surface_energy_J_per_m2": 0.6, "ionisation_energy_eV": 1.87, "electron_affinity_eV": 1.45, "ionisation_energy_hse06_eV": 1.94, "electron_affinity_hse06_eV": 1.26, "gap_at_face_eV": 0.42, "tensile_surface_stress_averaged_over_directions_N_per_m": -0.4, "outer_atoms_move_out_from_slab_middle_A": {"Ba": -0.68}, "moment_within_spheres_of_topmost_atoms_μB": {"Mn": 4.24}, "their_moment_within_spheres_in_the_crystal_μB": {"Mn": 4.25}}, "ground_state": {"method": "r²SCAN+rVV10", "program": "dft", "energy_above_hull_meV_per_atom": 0, "magnetic_order": "antiferromagnetic"}, "notes_on_the_results": {"notes": ["The values leave out spin–orbit coupling, which takes the crystal's gap from 0.42 to 0.20 eV, and can move both band edges. If it inverts the bands, the real face may have states that cross the gap."]}, "run_times": {"this_property": ["The learned potential PET-OMat, first guess at the structure, which DFT may not use (5 atoms): 10 s on 4 vCPUs (AMD EPYC).", "The learned potential PET-OMat, screening and relaxations of candidate slabs, 3 runs (at most 96 atoms): from 40 s (1 face) to 2.6 min (13 faces) on 16 vCPUs, summing to 4.0 min.", "r²SCAN+rVV10 relaxation in a fixed cell, 8 runs (spin-polarised, cell with vacuum): from 37 s (20 atoms, 16 k-points, 6 steps) to 4.0 min (60 atoms, 9 k-points, 6 steps) on 16 vCPUs (AMD EPYC), summing to 12 min.", "r²SCAN+rVV10 single point, 13 runs (spin-polarised): from 11 s (10 atoms, 5×5×5 k-mesh) to 3.4 min (60 atoms, 16 k-points, cell with vacuum) on 16 vCPUs (AMD EPYC), summing to 12 min.", "r²SCAN+rVV10 single point, 3 runs (spin-polarised): from 40 s (5 atoms, 224 k-points) to 41 s (20 atoms, 9 k-points, cell with vacuum) on 4 vCPUs (AMD EPYC), summing to 2.0 min.", "r²SCAN+rVV10 single point with band energies, 4 runs (spin-polarised, cell with vacuum): from 69 s (30 atoms, 25 k-points, bands at 16 k-points) to 8.9 min (60 atoms, 16 k-points, bands at 20 k-points) on 16 vCPUs (AMD EPYC), summing to 15 min.", "r²SCAN+rVV10 single point with band energies, 2 runs (5 atoms, bands at 1 k-point, spin-polarised): 10 s (75 k-points) and 14 s (147 k-points) on 4 vCPUs (AMD EPYC).", "HSE06 single point with band energies (5 atoms, 75 k-points, bands at 6 k-points, spin-polarised): 34 s on 16 vCPUs (AMD EPYC).", "HSE06 single point (5 atoms, 75 k-points, spin-polarised): 37 s on 16 vCPUs (AMD EPYC).", "HSE06 single point, 4 runs (spin-polarised, cell with vacuum): from 2.0 min (20 atoms, 9 k-points) to 6.4 min (40 atoms, 6 k-points) on 16 vCPUs (AMD EPYC), summing to 14 min.", "Together these used 16 vCPU-hours.", "These runs were for 4 cuts of its faces together."]}}